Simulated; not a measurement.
{"formula": "Ba3In7Sn4", "space_group": "C2/m", "property": "Bader charges", "method": {"name": "r²SCAN, with Bader's analysis of the density", "program": "our DFT code", "known_error": "In our tests on over 100 crystals, our DFT code's and VASP's mean charges of an element differed by 0.01 e in the median, and by about 0.3 e at most, in perchlorates, where our DFT code's match a calculation with all the electrons."}, "notes": ["Sites are numbered by element in the order of the structure's list, and are given only where an element's atoms differ by 0.05 e or more.", "A Bader charge is not an oxidation state: in a salt it's usually smaller, and in an alloy it also counts how the atoms share the space.", "Our own script averages the atoms' charges, and gives any maximum of the density on a bond between two like atoms of a non-metal or metalloid to those atoms.", "Electrons between the atoms, as in an electride, count as an atom's unless the density has a maximum there.", "The values leave out spin–orbit coupling.", "The remaining notes are on the crystal's structure and ground state.", "r²SCAN puts grey tin, the reference for Sn, about 0.1 eV per atom too far below white tin, the metal (against the real difference in Mehl et al., arXiv:2010.07168). So a metal's formation energy can be about 0.1 eV too high for each Sn atom, as our fit to measured intermetallics also finds, with a wide scatter. That changes its energy above the hull only where elemental Sn is a competing phase."], "structure": {"cell": {"a": 19.023, "b": 4.88, "c": 11.638, "beta": 126.19}, "sites": [["Ba", "2a", 0, 0, 0], ["Ba", "4i", 0.3149, 0, 0.3135], ["In", "2c", 0, 0, 0.5], ["In", "4i", 0.1537, 0, 0.4331], ["In", "4i", 0.3228, 0, 0.9606], ["In", "4i", 0.4979, 0, 0.6999], ["Sn", "4i", 0.1311, 0, 0.8594], ["Sn", "4i", 0.3456, 0, 0.7197]], "relaxed_in": "r²SCAN", "starting_structure": "a calculated one from the Alexandria database"}, "values": {"mean_charges_e": {"Ba": 1.23, "In": -0.14, "Sn": -0.67}, "charges_of_unlike_sites_e": {"Sn1": -0.6, "Sn2": -0.74}, "mean_basin_volumes_Å3": {"Ba": 29.4, "In": 29.7, "Sn": 34.9}}, "ground_state": {"method": "r²SCAN", "program": "our DFT code", "energy_above_hull_meV_per_atom": 56, "magnetic_order": "none"}, "run_times": {"this_property": ["Our DFT code, r²SCAN single point with Bader charges (14 atoms, 240 k-points): 23 s on 16 vCPUs (AMD EPYC)."]}}